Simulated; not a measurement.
{"series": "S in place of Co at the dislocations of Co", "what_changes": "the dislocation", "about": "These values are gathered from the members' own records, and the series may have further members that aren't given here. A pair of members is compared in the methods that have both. The methods disagree on it if two put it in opposite orders, each by more than any stated margin, and it's otherwise too close to tell if one is within that margin. Signs are counted likewise. A percentage is null where the mean size is within the margin. Agreement between methods doesn't show that they're right.", "quantities": [{"quantity": "the binding energy at the best place found, in eV (positive for attraction)", "methods_and_checks": ["Plane-wave PAW DFT, on periodic arrays of dislocations 1 to 4 nm apart. PBEsol relaxed the structures, or RPBE those of Fe, Co and Ni, and the other methods are single points. This kind of calculation narrowly missed its check against measurements. r²SCAN gave 9 of 13 bindings within a factor of 1.5 (median error 18%), while H in Al, N in Fe, O in Ta and Ag in Al were 36 to 70% too weak. Differences between like cases had 13 of 16 signs right, but a median error of 53%, where 50% was allowed. That covers only the hosts Al, Fe, Ni, Cu, Ag, Ta and W."], "members": [{"member": "basal ⟨a⟩ edge dislocation", "note": "Its record lists doubts.", "r²SCAN": 0.06}, {"member": "prismatic ⟨a⟩ edge dislocation", "note": "Its record lists doubts."}]}]}